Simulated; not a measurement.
{"formula": "GaGeCl", "space_group": "Cmcm", "property": "one free layer's structure and bands, and the energy to peel it off the crystal", "method": {"name": "r²SCAN+rVV10, with HSE06 for the gap that is marked so", "program": "dft", "known_error": "In our tests its exfoliation energies lay within the wide scatter of measurements for three crystals and 35% under the one measurement for a fourth, the gaps of 11 monolayers were on average a fifth narrower than tunnelling spectra give on a substrate (which itself narrows them), and the ionisation energies of three dichalcogenides were within 0.15 eV of the usual values on a substrate, so that with the narrow gaps their affinities came out 0.4 to 0.6 eV too large, while wide-gap BN's ionisation energy was 1.5 eV too small. Those tests were all without HSE06."}, "notes": ["The layer's values leave out spin–orbit coupling.", "The shortest contact between the crystal's layers is Cl–Cl.", "The layer was relaxed with about 14 Å of vacuum between its images, keeping its symmetry, and wasn't tested for distortions or unstable vibrations. Its cell is converged to about 0.3% by its stress, with any steps made between relaxations in fixed cells.", "The space group and the ground state are the bulk crystal's, as are the sizes of the errors in the later notes, though their warnings about the method hold for the layer too."], "caution": "Some of these results are doubtful; see the notes after them.", "values": {"exfoliation_energy_meV_per_Å2": 14.2, "exfoliation_energy_meV_per_atom": 38, "layer_band_gap_eV": 0.82, "layer_gap_is_direct": true, "layer_valence_top_at": "Γ", "layer_conduction_bottom_at": "Γ", "layer_band_gap_hse06_eV": 1.19, "layer_ionisation_energy_eV": 4.95, "layer_electron_affinity_eV": 4.12, "layer_magnetic_order": "none", "layer_thickness_between_outermost_nuclei_Å": 6.83, "layer_strain_when_freed_percent": {"least": -0.9, "greatest": -0.2}, "layer_spacing_in_the_crystal_Å": 8.92, "shortest_contact_between_layers_Å": 3.58}, "structure": {"free_layer": {"layer_group_in_its_standard_setting": "pmma", "cell": {"a": 3.77, "b": 4.251, "gamma": 90.0}, "columns": ["element", "x", "y", "height_Å"], "atoms": [["Ga", 0.75, 0.0, -1.92], ["Ga", 0.25, 0.0, 1.92], ["Ge", 0.75, 0.5, -0.754], ["Ge", 0.25, 0.5, 0.754], ["Cl", 0.25, 0.0, -3.413], ["Cl", 0.75, 0.0, 3.413]], "relaxed_in": "r²SCAN+rVV10"}, "bulk_crystal": {"cell": {"a": 4.261, "b": 17.844, "c": 3.805}, "sites": [["Ga", "4c", 0, 0.107, 0.25], ["Ge", "4c", 0, 0.542, 0.25], ["Cl", "4c", 0, 0.8106, 0.25]], "relaxed_in": "r²SCAN+rVV10", "starting_structure": "a guess, made by putting other elements into another crystal's structure, and relaxing or resizing it with learned potentials"}}, "ground_state": {"method": "r²SCAN+rVV10", "program": "dft", "energy_above_hull_meV_per_atom": 16, "magnetic_order": "none"}, "notes_on_the_results": {"notes": ["Where the edges lie is less sure than the gap, since other valleys may come close.", "In HSE06, by the DFT code, at the same positions and without spin–orbit coupling, the layer's gap is 1.19 eV, direct or nearly so. The crystal's gap in HSE06 is 1.05 eV.", "The remaining notes are on the crystal's structure and ground state.", "At its size, the gap in r²SCAN+rVV10 is typically 20 to 40% too narrow, by our tests, and can be under half the real one."]}, "run_times": {"this_property": ["r²SCAN+rVV10 single point, 5 runs (6 atoms): from 11 s (64 k-points, cell with vacuum) to 21 s (320 k-points) on 4 vCPUs (Intel Xeon), summing to 79 s.", "r²SCAN+rVV10 relaxation in a fixed cell, 4 runs (6 atoms, 64 k-points, cell with vacuum): from 17 s to 33 s (both of those: 5 steps) on 4 vCPUs (Intel Xeon), summing to 1.8 min.", "r²SCAN+rVV10 single point with band energies (6 atoms, 64 k-points, bands at 98 k-points, cell with vacuum): 13 s on 16 vCPUs (Intel Xeon).", "r²SCAN+rVV10 single point with band energies, 5 runs (6 atoms, 64 k-points, cell with vacuum): from 11 s (bands at 8 k-points) to 29 s (bands at 7 k-points) on 4 vCPUs (Intel Xeon), summing to 88 s.", "HSE06 single point with band energies, 2 runs (6 atoms): 15 s (100 k-points, bands at 1 k-point) and 32 s (50 k-points, bands at 3 k-points) on 16 vCPUs (Intel Xeon).", "Together these used 34 vCPU-minutes."]}}